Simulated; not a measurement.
{"material": "amorphous Mo₄₉Si₂₉Al₂₂", "nominal_atomic_percent": {"Al": 22.0, "Mo": 49.0, "Si": 29.0}, "how_its_cells_were_made": "The learned potential PET-MAD-S 1.6 cooled 6 melts of about 100 atoms (starting temperature 2200 to 2500 K) at 24 to 28 K/ps, with its pressure corrected to DFT's, to 45% of their starting temperature, and then to 300 K in a few ps. VASP, in r²SCAN at one k-point, without spin, then relaxed each glass's atoms and volume at 0 K. So fast a quench leaves more disorder than a real glass has, and the composition may really crystallise or unmix.", "cells": 6, "density": {"method": "The volume that VASP's r²SCAN gave after the learned potential's quench.", "known_error": "Against 31 measured amorphous metals it was 3% high on average, and its root-mean-square error in a change was 9%.", "g_per_cm3": 6.82}, "resistivity": {"method": "Calculated by the Kubo–Greenwood formula, in r²SCAN without spin, by our plane-wave PAW DFT code, at 500 eV on a shifted 3×3×3 mesh. The formula's delta function is broadened to a half-width of 0.1 eV at 1/e of its height. The cells' conductivities are averaged over the axes and then over the cells. The structure is VASP's relaxed one, with no thermal motion, so the temperature enters only by the Fermi function. Spin–orbit coupling, localisation beyond the cell, and a real sample's impurities, voids and surfaces are left out.", "known_error": "It narrowly missed our bar on 93 measured amorphous metals with under 40% of Mn, Fe and Co. It was about 10% low on average, and the root-mean-square error of the logarithm was 26% (32% among films), against 53% for one constant. By a split made afterwards, the 71 that are based on transition metals give 21% against 28%, with 83% of clearly different pairs in the right order, where our bar is 85%. All ten that measure over 300 µΩ cm came out at 0.4 to 0.7 of that. Only one of the 93 held nitrogen, and none was a boride or phosphide of an early transition metal.", "numerical_tests": "In tests on other cells, a 4×4×4 mesh moved seven resistivities by −2 to +7%. In PBEsol, 200 atoms moved three glasses' by about 1%, and raised a better conductor's by 19%. Our own sum on VASP's matrix elements agreed within 3% in three cells, in r²SCAN and PBEsol.", "cautions": ["Some of these results are doubtful; see the notes after them."], "at_300_k_microohm_cm": 215.0, "its_standard_error_over_the_cells": 7.0, "by_cell_microohm_cm": {"1": 208.0, "2": 243.0, "3": 224.0, "4": 192.0, "5": 214.0, "6": 212.0}, "at_other_broadenings_microohm_cm": {"0.05 eV": 221.0, "0.2 eV": 205.0, "0.4 eV": 191.0}, "notes_on_the_results": {"cautions": ["In cells 2, 3 and 6, the program found no broadening at which the conductivity is level at 300 K.", "The ten checked alloys that were calculated at over 200 µΩ cm came out at 0.5 to 1.4 of their measured values, and mostly too low."]}}, "thermal_conductivity": {"method": "The electrons' part is from the same Kubo–Greenwood sums, in r²SCAN without spin, by our plane-wave PAW DFT code. The vibrations' part is by the harmonic theory of Allen and Feldman, in r²SCAN without spin, by our plane-wave PAW DFT code. That relaxed the atoms of cells 1 and 2 again, and found the force constants by perturbation theory, at 500 eV and Γ with the levels smeared by 0.2 eV. They were interpolated to 4×4×4 wavevectors, and the theory's delta function was given a standard deviation of 0.72 to 0.73 meV. The structure is frozen at every temperature. Anharmonicity and the long free paths of sound waves are left out.", "known_error": "It failed our check on 17 totals from laboratories, with a root-mean-square error of the logarithm of 44%, against 42% for a guess from one resistivity for all. Without one paper's three Fe–Sn films, whose values are indirect, those are 27 and 39%. By a split made afterwards, the seven non-magnetic ones, all bulk glasses of Zr or Pd, give 9 and 15%, but are too few to judge by. The electrons' part has the resistivity's error. In five non-magnetic glasses the vibrations' part was 0.4 to 0.8 of what the measured total leaves after the Wiedemann–Franz law. Only room temperature was compared.", "total_at_300_k_w_per_m_k": 4.05, "electrons_part_at_300_k_w_per_m_k": 3.41, "their_lorenz_number_v2_per_k2": 2.44e-08, "vibrations_part_at_300_k_w_per_m_k": 0.64, "total_by_temperature_w_per_m_k": {"100 K": 1.6, "150 K": 2.26, "200 K": 2.87, "250 K": 3.47, "300 K": 4.05, "400 K": 5.24, "500 K": 6.44, "600 K": 7.67}}, "thermopower": {"method": "The same Kubo–Greenwood sums, in r²SCAN without spin, by our plane-wave PAW DFT code.", "known_error": "It isn't converged in the mesh or the broadening, and halving or doubling that flipped its sign in about a third of 270 alloys. In three papers' nine glasses, eight of them based on Ca or Ga, its sign was right, and its root-mean-square error was 4 µV/K, against 6 for guessing zero. It didn't follow their changes with composition.", "at_300_k_microvolt_per_k": 0.1, "its_standard_error_over_the_cells": 0.9, "at_other_broadenings_microvolt_per_k": {"0.05 eV": 0.2, "0.2 eV": 0.1}}, "density_of_states": {"method": "Our sums over the same levels, in r²SCAN without spin, by our plane-wave PAW DFT code, each broadened by exp(−x²/s²) with s = 0.15 eV, and counting both spins.", "known_error": "It wasn't checked against measurements. A measured Sommerfeld coefficient is larger than the bare one, by the electrons' coupling to vibrations and spins.", "at_the_fermi_level_per_ev_and_atom": 0.52, "bare_sommerfeld_coefficient_mj_per_k2_and_mole_of_atoms": 1.2, "by_depth_below_the_fermi_level_per_ev_and_atom": {"0.5 eV": 0.58, "1 eV": 0.64, "1.5 eV": 0.72, "2 eV": 0.82, "2.5 eV": 0.86, "3 eV": 0.83, "3.5 eV": 0.72, "4 eV": 0.64, "4.5 eV": 0.54, "5 eV": 0.45, "5.5 eV": 0.37, "6 eV": 0.27, "6.5 eV": 0.22, "7 eV": 0.21, "7.5 eV": 0.16, "8 eV": 0.16}}, "thermodynamics": {"method": "Our harmonic sums over the modes of cells 1 and 2, in r²SCAN without spin, by our plane-wave PAW DFT code, at constant volume and with no part for electrons or spins.", "known_error": "They weren't checked against measurements. They leave out anharmonicity, expansion, the glass transition and the configurational entropy.", "heat_capacity_j_per_g_k": {"100 K": 0.185, "150 K": 0.265, "200 K": 0.313, "250 K": 0.341, "300 K": 0.359, "400 K": 0.379, "500 K": 0.389, "600 K": 0.395}, "vibrational_entropy_at_300_k_j_per_k_and_mole_of_atoms": 26.0, "zero_point_energy_mev_per_atom": 45.1}, "run_times": ["r²SCAN ground state and Kubo–Greenwood sums in our DFT code, 6 runs (100 atoms): 126 to 179 s each on 16 vCPUs (AMD EPYC).", "r²SCAN relaxation, perturbation theory and Allen–Feldman sums in our DFT code, 2 runs (100 atoms): 468 to 477 s each on 16 vCPUs (AMD EPYC)."]}